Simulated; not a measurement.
{"formula": "Au2Zn3", "space_group": "Cmcm", "property": "Mössbauer parameters", "of": {"nucleus": "197Au"}, "method": {"name": "r²SCAN", "program": "dft", "known_error": "Those of linear gold(I) were 11 to 38% too small, and those of square-planar gold(III) up to 1.9 mm/s off, most of all where the measured one is near zero."}, "notes": ["Spin–orbit coupling is left out, which can move the gradients at and beside Au. In our tests it moved some heavy elements' by next to nothing, and Bi's in Bi₂Se₃ by over half."], "values": {"sites": {"Au": {"isomer_shift_mm_per_s": null, "quadrupole_splitting_mm_per_s": -1.29, "Vzz_1e21_V_per_m2": -12.1, "asymmetry": 0.2, "Vzz_axis": "along its bonds to Au and Zn"}}}, "structure": {"cell": {"a": 13.817, "b": 4.833, "c": 4.591}, "sites": [["Au", "8g", 0.1042, 0.2005, 0.25], ["Zn", "4c", 0, 0.6937, 0.25], ["Zn", "8g", 0.2014, 0.6843, 0.25]], "relaxed_in": "r²SCAN", "starting_structure": "a calculated one from the Alexandria database"}, "ground_state": {"method": "r²SCAN", "program": "dft", "energy_above_hull_meV_per_atom": 0, "magnetic_order": "none"}, "notes_on_the_results": {"notes": ["The parameters are for atoms at rest. Velocities are for the γ ray of 77.3 keV. The splitting has the sign of eQVzz, for the ground level's tabulated quadrupole moment Q of +547 mb (Stone, IAEA, INDC(NDS)-0833, 2021).", "At Au the isomer shift comes out as +2.25 mm/s.", "By Löwdin's projections in the DFT code, Au's d orbitals hold 9.77 electrons, and dxy + dx²−y² − (dxz + dyz)/2 − dz² is +0.02, with z along the axis of Vzz. These counts move charge from anions to cations, so they compare only between sites with like neighbours, and to about 0.03 electron. A positive imbalance makes Vzz more positive, but uneven p orbitals, which aren't counted, often outweigh it.", "The isomer shift is against a source in Pt, from the density at the nucleus by a straight line that is fitted to the measured shifts of 12 sites. It misses those by nearly a fifth of their range, so the shift isn't given as a value."]}, "run_times": {"this_property": ["r²SCAN single point with electric field gradients (10 atoms, 2,496 k-points): 73 s on 4 vCPUs (Intel Xeon).", "r²SCAN single point with electric field gradients on a coarser k-mesh as a check (10 atoms, 1,200 k-points): 70 s on 4 vCPUs (Intel Xeon).", "r²SCAN single point (10 atoms, 576 k-points): 41 s on 4 vCPUs (AMD EPYC).", "Together these used 12 vCPU-minutes."]}}